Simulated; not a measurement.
{"formula": "Ag2As3Se6", "space_group": "C2/m", "property": "Bader charges", "method": {"name": "r²SCAN, with Bader's analysis of the density", "program": "our DFT code", "known_error": "In our tests on over 100 crystals, our DFT code's and VASP's mean charges of an element differed by 0.01 e in the median, and by about 0.3 e at most, in perchlorates, where our DFT code's match a calculation with all the electrons."}, "notes": ["A Bader charge is not an oxidation state: in a salt it's usually smaller, and in an alloy it also counts how the atoms share the space.", "Our own script averages the atoms' charges, and gives any maximum of the density on a bond between two like atoms of a non-metal or metalloid to those atoms.", "Electrons between the atoms, as in an electride, count as an atom's unless the density has a maximum there."], "values": {"mean_charges_e": {"Ag": 0.41, "As": 0.62, "Se": -0.45}, "mean_basin_volumes_Å3": {"Ag": 18.8, "As": 17.2, "Se": 26.3}}, "structure": {"cell": {"a": 6.598, "b": 11.46, "c": 6.927, "beta": 109.12}, "sites": [["Ag", "4g", 0, 0.1645, 0], ["As", "2c", 0, 0, 0.5], ["As", "4h", 0, 0.3292, 0.5], ["Se", "4i", 0.25, 0, 0.2605], ["Se", "8j", 0.2462, 0.1682, 0.7362]], "relaxed_in": "r²SCAN", "starting_structure": "a calculated one from the Alexandria database"}, "ground_state": {"method": "r²SCAN", "program": "our DFT code", "energy_above_hull_meV_per_atom": 62, "magnetic_order": "none"}, "run_times": {"this_property": ["Our DFT code, r²SCAN single point with Bader charges (11 atoms, 448 k-points): 20 s on 16 vCPUs (AMD EPYC)."]}}